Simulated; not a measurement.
{"formula": "Sc6CP2", "space_group": "P2_1/c", "property": "magnetic ground state among collinear orders", "method": {"name": "r²SCAN", "program": "dft", "known_error": "On metals with no moment on V to Ni or in an f shell in our tests, it told rightly whether a magnet has a net moment or is an antiferromagnet in 4 of 7, gave moments to 7 of 18 that have no magnetic order, and made weak magnets' moments several times too large. Its competing phases and elements may have used any of our builds. Put on one zero, their energies agreed within 0.13 meV per atom in nine of ten, but about one magnetic run in fifty ended in another state."}, "notes": ["The moments are spins alone, and a site's is that within a sphere whose radius is about 0.4 of its atom's shortest bond.", "A label such as Sc1 counts that element's sites, in the structure's order.", "The polarisation is averaged over about 0.1 eV."], "caution": "Some of these results are doubtful; see the notes after them.", "structure": {"cell": {"a": 5.788, "b": 6.826, "c": 10.107, "beta": 122.73}, "sites": [["Sc", "4e", 0.118, 0.0332, 0.2496], ["Sc", "4e", 0.2011, 0.6965, 0.0552], ["Sc", "4e", 0.3786, 0.1693, 0.0543], ["C", "2a", 0, 0, 0], ["P", "4e", 0.3148, 0.1167, 0.7528]], "relaxed_in": "r²SCAN", "starting_structure": "a calculated one from the Alexandria database"}, "values": {"magnetic_order": "ferromagnetic", "kind_of_order_is_decided_in_this_method": false, "net_moment_μB_per_formula_unit": 1.65, "magnetisation_T": 0.11, "site_moments_μB": {"Sc1": 0.04, "Sc2": 0.15, "Sc3": 0.12}, "spin_polarisation_at_fermi_level_percent": 10, "list_of_orders": [{"order": "parallel spins", "energy_meV_per_magnetic_atom": 0}, {"order": "no moments", "energy_meV_per_magnetic_atom": 14.7}]}, "ground_state": {"method": "r²SCAN", "program": "dft", "energy_above_hull_meV_per_atom": 0}, "notes_on_the_results": {"notes": ["A rougher run with slight opposed spins ended close enough in energy to parallel spins that those may not be the lowest, so the kind of order isn't decided.", "By their coarse meshes of k-points, the list's energies can be several meV off.", "DFT often gives a metal weak moments that the real one lacks, so this one's may not be real.", "This is the lowest state found from seven collinear starts. The list's distances and energies, per magnetic atom, are from rougher runs with fewer k-points, on the structure relaxed from parallel spins. With the two compared states relaxed and with the full k-points, the best other state lies 11.5 meV per magnetic atom higher. One rougher run, whose opposed spins are slight within the atomic spheres, ended 5.1 meV per magnetic atom above parallel spins, and isn't counted among the other states. So parallel spins may lead by less or not at all. The atoms that count as magnetic here are 2/3 of the Sc."]}}